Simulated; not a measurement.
{"formula": "VIr", "space_group": "Cmmm", "property": "formation and cohesive energy", "units": {"formation energy": "eV per atom", "cohesive energy": "eV per atom"}, "notes": ["The measured volume is a single paper's, mostly at room temperature, and other papers' can differ from it by 1 or 2%.", "These energies are for 0 K, without zero-point motion, and without spin–orbit coupling unless their method names it.", "The starting structure is a measured one from the Crystallography Open Database, with 4 atoms in the primitive cell.", "Each ground state has the lowest of a few collinear magnetic orders, which needn't be the real crystal's.", "A method without structure_from relaxed the crystal itself. Its time sums all of its runs on this crystal, with any search of magnetic orders. A method with structure_from starts from that ground state, whose runs its time leaves out, and so does one with relaxed_again_from, which then relaxes the crystal by its own method. Runs on elements and free atoms, which many crystals share, are mostly left out too. Machines differ, so like runs' times can differ severalfold. K-points are counted before symmetry."], "calculated": {"learned potentials": [{"method": "MACE-MPA-0 (a learned potential that was trained on PBE), at its own relaxed structure and not DFT's", "program": "UPET 0.3.1; MACE 0.3.16; ASE 3.30", "values": {"formation energy": -0.511}, "vCPU_hours": 0.39, "longest_run": "The learned potentials MACE-MPA-0, PET-MAD, PET-OMat and PET-OMATPES, relaxation in each (8 atoms): 31 s on 4 vCPUs (AMD EPYC)", "time_is_shared_with": ["PET-OMATPES", "PET-OMat"]}, {"method": "PET-OMat (a learned potential that was trained on PBE), at its own relaxed structure and not DFT's", "program": "UPET 0.3.1; MACE 0.3.16; ASE 3.30", "values": {"formation energy": -0.516}, "vCPU_hours": 0.39, "longest_run": "The learned potentials MACE-MPA-0, PET-MAD, PET-OMat and PET-OMATPES, relaxation in each (8 atoms): 31 s on 4 vCPUs (AMD EPYC)", "time_is_shared_with": ["PET-OMATPES", "MACE-MPA-0"]}, {"method": "PET-OMATPES (a learned potential that was trained on r²SCAN), at its own relaxed structure and not DFT's", "program": "UPET 0.3.1; MACE 0.3.16; ASE 3.30", "values": {"formation energy": -0.603}, "vCPU_hours": 0.39, "longest_run": "The learned potentials MACE-MPA-0, PET-MAD, PET-OMat and PET-OMATPES, relaxation in each (8 atoms): 31 s on 4 vCPUs (AMD EPYC)", "time_is_shared_with": ["PET-OMat", "MACE-MPA-0"]}], "the local density approximation": [{"method": "LDA", "program": "our DFT code", "notes": ["Its PAW files were made for PBE, and in tests two programs' LDA formation energies typically differed by 0.01 eV per atom, and by 0.02 in oxides."], "values": {"formation energy": -0.532}, "volume_above_measured_percent": -4.3, "magnetic_order": "none", "vCPU_hours": 0.17, "longest_run": "Our DFT code, LDA single point with band energies (4 atoms, 864 k-points, bands at 625 k-points): 15 s on 4 vCPUs (AMD EPYC)"}], "GGAs": [{"method": "AM05", "program": "VASP 6.6.1", "values": {"formation energy": -0.517}, "volume_above_measured_percent": -2.8, "magnetic_order": "none"}, {"method": "BLYP", "program": "our DFT code", "values": {"formation energy": -0.562}, "volume_above_measured_percent": 5.4, "magnetic_order": "none", "vCPU_hours": 0.17, "longest_run": "Our DFT code, BLYP single point (8 atoms, 300 k-points, spin-polarised, light settings): 15 s on 4 vCPUs (AMD EPYC)"}, {"method": "PBE", "program": "VASP 6.6.1", "values": {"formation energy": -0.534}, "volume_above_measured_percent": 1.0, "magnetic_order": "none"}, {"method": "PBE", "program": "our DFT code", "values": {"formation energy": -0.529}, "volume_above_measured_percent": 1.0, "magnetic_order": "none", "vCPU_hours": 0.16, "longest_run": "Our DFT code, PBE single point (8 atoms, 288 k-points, spin-polarised, light settings): 19 s on 4 vCPUs (AMD EPYC)"}, {"method": "PBEsol", "program": "our DFT code", "values": {"formation energy": -0.528}, "volume_above_measured_percent": -2.3, "magnetic_order": "none", "vCPU_hours": 0.14, "longest_run": "Our DFT code, PBEsol relaxation (4 atoms, 686 k-points, 7 steps): 16 s on 4 vCPUs (AMD EPYC)"}, {"method": "PBEsol", "program": "VASP 6.6.1", "values": {"formation energy": -0.528}, "volume_above_measured_percent": -2.3, "magnetic_order": "none"}, {"method": "revPBE", "program": "our DFT code", "values": {"formation energy": -0.529}, "volume_above_measured_percent": 2.2, "magnetic_order": "none", "vCPU_hours": 0.18, "longest_run": "Our DFT code, revPBE single point (8 atoms, 288 k-points, spin-polarised, light settings): 22 s on 4 vCPUs (AMD EPYC)"}, {"method": "RPBE", "program": "our DFT code", "values": {"formation energy": -0.529}, "volume_above_measured_percent": 2.7, "magnetic_order": "none", "vCPU_hours": 0.25, "longest_run": "Our DFT code, RPBE relaxation (4 atoms, 3,744 k-points, 6 steps): 22 s on 16 vCPUs (Intel Xeon)"}], "GGAs with dispersion forces": [{"method": "BEEF-vdW", "program": "VASP 6.6.1", "values": {"formation energy": -0.52}, "volume_above_measured_percent": 1.6, "magnetic_order": "none"}, {"method": "optB86b-vdW", "program": "VASP 6.6.1", "values": {"formation energy": -0.538}, "volume_above_measured_percent": -0.7, "magnetic_order": "none"}, {"method": "optB88-vdW", "program": "VASP 6.6.1", "values": {"formation energy": -0.556}, "volume_above_measured_percent": 1.0, "magnetic_order": "none"}, {"method": "PBE+D3", "program": "our DFT code", "values": {"formation energy": -0.531}, "volume_above_measured_percent": -2.0, "magnetic_order": "none", "vCPU_hours": 0.21, "longest_run": "Our DFT code, PBE+D3 single point (8 atoms, 288 k-points, spin-polarised, light settings): 16 s on 4 vCPUs (AMD EPYC)"}, {"method": "rev-vdW-DF2", "program": "VASP 6.6.1", "values": {"formation energy": -0.535}, "volume_above_measured_percent": -0.5, "magnetic_order": "none"}, {"method": "revPBE+D3", "program": "our DFT code", "values": {"formation energy": -0.531}, "volume_above_measured_percent": -3.6, "magnetic_order": "none", "vCPU_hours": 0.15, "longest_run": "Our DFT code, revPBE+D3 single point (8 atoms, 288 k-points, spin-polarised, light settings): 19 s on 4 vCPUs (AMD EPYC)"}, {"method": "rVV10", "program": "VASP 6.6.1", "values": {"formation energy": -0.512}, "volume_above_measured_percent": 3.4, "magnetic_order": "none"}, {"method": "vdW-DF-cx", "program": "VASP 6.6.1", "values": {"formation energy": -0.535}, "volume_above_measured_percent": -1.8, "magnetic_order": "none"}, {"method": "vdW-DF2", "program": "VASP 6.6.1", "values": {"formation energy": -0.531}, "volume_above_measured_percent": 8.2, "magnetic_order": "none"}, {"method": "vdW-DF3-opt2", "program": "VASP 6.6.1", "values": {"formation energy": -0.535}, "volume_above_measured_percent": -0.8, "magnetic_order": "none"}, {"method": "BEEF-vdW, with its ensemble's spread", "program": "VASP 6.6.1", "relaxed_again_from": "r²SCAN", "uncertainty_of_the_calculation": {"formation energy": 0.07}, "values": {"formation energy": -0.52}}], "meta-GGAs": [{"method": "LAK", "program": "VASP 6.6.1", "values": {"formation energy": -0.638}, "volume_above_measured_percent": 2.6, "magnetic_order": "antiferromagnetic", "notes_on_the_results": {"notes": ["Its formation energy is from bcc V (space group Im-3m, antiferromagnetic in LAK, unlike the real metal) and fcc Ir (space group Fm-3m)."]}}, {"method": "MS2", "program": "VASP 6.6.1", "notes": ["In our tests on magnetic metals, MS2's runs in VASP on one structure settled in states up to 0.17 eV per atom apart."], "values": {"formation energy": -0.567}, "volume_above_measured_percent": -1.6, "magnetic_order": "antiferromagnetic"}, {"method": "revTPSS", "program": "VASP 6.6.1", "notes": ["In our tests this functional took one or more elements, which it isn't run on, to energies that seem too low by over 0.1 eV per atom. A compound could do the same."], "values": {"formation energy": -0.52}, "volume_above_measured_percent": -2.0, "magnetic_order": "none"}, {"method": "r²SCAN", "program": "our DFT code", "values": {"formation energy": -0.606, "cohesive energy": 6.5}, "volume_above_measured_percent": -0.6, "magnetic_order": "antiferromagnetic, undecided", "vCPU_hours": 1.5, "longest_run": "Our DFT code, r²SCAN relaxation (8 atoms, 2,016 k-points, spin-polarised, 7 steps): 1.8 min on 16 vCPUs (Intel Xeon)"}, {"method": "r²SCAN", "program": "VASP 6.6.1", "values": {"formation energy": -0.612, "cohesive energy": 6.48}, "volume_above_measured_percent": -0.6, "magnetic_order": "antiferromagnetic, undecided"}, {"method": "r²SCAN", "program": "ABINIT 10.8.3", "values": {"formation energy": -0.608}, "volume_above_measured_percent": -0.2, "magnetic_order": "antiferromagnetic, undecided"}, {"method": "r²SCAN+D3", "program": "our DFT code", "values": {"formation energy": -0.606}, "volume_above_measured_percent": -2.1, "magnetic_order": "none", "vCPU_hours": 0.28, "longest_run": "Our DFT code, r²SCAN+D3 single point (8 atoms, 288 k-points, spin-polarised, light settings): 33 s on 4 vCPUs (AMD EPYC)"}, {"method": "r²SCAN+D4", "program": "our DFT code", "values": {"formation energy": -0.617}, "volume_above_measured_percent": -1.5, "magnetic_order": "none", "vCPU_hours": 0.24, "longest_run": "Our DFT code, r²SCAN+D4 single point (8 atoms, 288 k-points, spin-polarised, light settings): 39 s on 4 vCPUs (AMD EPYC)"}, {"method": "r²SCAN+rVV10", "program": "our DFT code", "values": {"formation energy": -0.599, "cohesive energy": 6.86}, "volume_above_measured_percent": -1.5, "magnetic_order": "none", "vCPU_hours": 0.3, "longest_run": "Our DFT code, r²SCAN+rVV10 single point (4 atoms, 576 k-points, spin-polarised, light settings): 27 s on 4 vCPUs (AMD EPYC)"}, {"method": "SCAN", "program": "VASP 6.6.1", "values": {"formation energy": -0.724}, "volume_above_measured_percent": -2.5, "magnetic_order": "none", "notes_on_the_results": {"notes": ["Its formation energy is from bcc V (space group Im-3m, ferromagnetic in SCAN, unlike the real metal) and fcc Ir (space group Fm-3m)."]}}, {"method": "r²SCAN+rVV10, corrected for spin–orbit coupling", "program": "our DFT code", "structure_from": "r²SCAN+rVV10", "spin_orbit_shift_from": {"formation energy": "r²SCAN+rVV10+SOC in our DFT code", "cohesive energy": "r²SCAN+rVV10+SOC in our DFT code"}, "values": {"formation energy": -0.594, "cohesive energy": 6.47}, "vCPU_hours": 0.076, "longest_run": "Our DFT code, r²SCAN+rVV10+SOC single point with density of states (4 atoms, 2,662 k-points): 17 s on 16 vCPUs (AMD EPYC)"}, {"method": "r²SCAN, corrected for spin–orbit coupling", "program": "our DFT code", "structure_from": "r²SCAN", "spin_orbit_shift_from": {"formation energy": "r²SCAN+SOC in our DFT code", "cohesive energy": "r²SCAN+SOC in our DFT code"}, "values": {"formation energy": -0.601, "cohesive energy": 6.11}, "vCPU_hours": 1.0, "longest_run": "Our DFT code, r²SCAN+SOC single point with density of states (8 atoms, 192 k-points, 1,536-point k-mesh for the density of states): 3.9 min on 16 vCPUs (Intel Xeon)"}], "hybrid functionals": [{"method": "HSE06", "program": "our DFT code", "values": {"formation energy": -0.75}, "volume_above_measured_percent": -0.7, "magnetic_order": "antiferromagnetic, undecided", "vCPU_hours": 17, "longest_run": "Our DFT code, HSE06 relaxation (8 atoms, 216 k-points, spin-polarised, 6 steps): 37 min on 16 vCPUs (Intel Xeon)", "notes_on_the_results": {"notes": ["Its formation energy is from bcc V (space group Im-3m, ferromagnetic in the lowest state that our search found in HSE06, unlike the real metal; the moments lower it by about 35 meV per atom) and fcc Ir (space group Fm-3m)."]}}, {"method": "HSE06+D3", "program": "our DFT code", "values": {"formation energy": -0.717}, "volume_above_measured_percent": -5.5, "magnetic_order": "none", "vCPU_hours": 2.8, "longest_run": "Our DFT code, HSE06+D3 single point (4 atoms, 432 k-points, spin-polarised): 4.5 min on 16 vCPUs (Intel Xeon)", "notes_on_the_results": {"notes": ["Its formation energy is from bcc V (space group Im-3m, ferromagnetic in the lowest state that our search found in HSE06+D3, unlike the real metal; the moments lower it by about 35 meV per atom) and fcc Ir (space group Fm-3m)."]}}, {"method": "HSEsol", "program": "our DFT code", "values": {"formation energy": -0.737}, "volume_above_measured_percent": -2.9, "magnetic_order": "antiferromagnetic, undecided", "vCPU_hours": 16, "longest_run": "Our DFT code, HSEsol single point (8 atoms, 216 k-points, spin-polarised): 29 min on 16 vCPUs (Intel Xeon)", "notes_on_the_results": {"notes": ["Its formation energy is from bcc V (space group Im-3m, ferromagnetic in the lowest state that our search found in HSEsol, unlike the real metal) and fcc Ir (space group Fm-3m)."]}}, {"method": "PBE0", "program": "our DFT code", "values": {"formation energy": -0.792}, "volume_above_measured_percent": -0.7, "magnetic_order": "antiferromagnetic, undecided", "vCPU_hours": 12, "longest_run": "Our DFT code, PBE0 relaxation (8 atoms, 216 k-points, spin-polarised, 6 steps): 23 min on 16 vCPUs (AMD EPYC)", "notes_on_the_results": {"notes": ["Its formation energy is from bcc V (space group Im-3m, ferromagnetic in the lowest state that our search found in PBE0, unlike the real metal) and fcc Ir (space group Fm-3m)."]}}, {"method": "r²SCAN0", "program": "our DFT code", "values": {"formation energy": -0.89}, "volume_above_measured_percent": -0.8, "magnetic_order": "antiferromagnetic, undecided", "vCPU_hours": 13, "longest_run": "Our DFT code, r²SCAN0 relaxation (8 atoms, 216 k-points, spin-polarised, 8 steps): 25 min on 16 vCPUs (AMD EPYC)", "notes_on_the_results": {"notes": ["Its formation energy is from bcc V (space group Im-3m, ferromagnetic in the lowest state that our search found in r²SCAN0, unlike the real metal) and fcc Ir (space group Fm-3m)."]}}, {"method": "HSE06, corrected for spin–orbit coupling", "program": "our DFT code", "structure_from": "HSE06", "spin_orbit_shift_from": {"formation energy": "r²SCAN+SOC in our DFT code"}, "values": {"formation energy": -0.746}, "vCPU_hours": 0.56, "longest_run": "Our DFT code, r²SCAN+SOC single point with density of states (8 atoms, 192 k-points, 1,536-point k-mesh for the density of states): 2.1 min on 16 vCPUs (AMD EPYC)", "notes_on_the_results": {"notes": ["Its formation energy is from bcc V (space group Im-3m, ferromagnetic in the lowest state that our search found in HSE06, unlike the real metal; the moments lower it by about 35 meV per atom) and fcc Ir (space group Fm-3m)."]}}], "the RPA": [{"method": "RPA", "program": "VASP 6.6.1", "structure_from": "r²SCAN", "magnetic_order_of_its_ground_state": "antiferromagnetic, undecided", "uncertainty_of_the_calculation": {"formation energy": 0.03}, "notes": ["The RPA's orbitals, r²SCAN's and not PBEsol's, were chosen here partly because they matched measured energies and volumes slightly better, in tests that may have included this crystal."], "values": {"formation energy": -0.59}}]}, "without_a_value": [{"methods": ["PBE+U in our DFT code"], "why": "Our set-up doesn't run it: PBE+U's Hubbard U and elements' energies were fitted to oxides, and don't hold in an alloy."}, {"methods": ["AFQMC on cohesion, on r²SCAN in our DFT code"], "why": "Our set-up doesn't run it: As it's set up here, AFQMC walks closed shells at one k-point, so it takes only an insulator without moments, and this crystal isn't one."}, {"methods": ["diffusion Monte Carlo on cohesion, on r²SCAN in our DFT code"], "why": "Our set-up doesn't run it: As it's set up here, diffusion Monte Carlo takes only an insulator without moments, and this crystal isn't one."}]}